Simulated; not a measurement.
{"formula": "Tl2PbTe2", "space_group": "R-3m", "property": "spin–orbit splittings at the band edges", "method": {"name": "r²SCAN with spin–orbit coupling", "program": "dft", "known_error": "In our tests on 11 semiconductors with no atom heavier than tellurium, r²SCAN's split-off energies were typically 5% under the measured ones (in Carrier and Wei, arXiv:cond-mat/0403409), while its gaps are usually too narrow, and its spin splittings have had only one test against measurement (Sakano et al., arXiv:1205.3005)."}, "notes": ["The bands, and so the gap, were made self-consistent with spin–orbit coupling, with no atom moved.", "The crystal has an inversion, which with time reversal keeps every level twofold, so no band's spins are split.", "Coordinates of k are in the reciprocal axes of the conventional cell.", "The remaining notes are on the crystal's structure and ground state.", "The ground state's two gaps alone don't show whether spin–orbit coupling has inverted the bands.", "Without spin–orbit coupling, the gap in r²SCAN+rVV10 of a compound of Pb, Bi or Po can be far wider than the real one, as it is in PbTe and Bi₂Te₃.", "With spin–orbit coupling a gap in r²SCAN+rVV10 is usually too narrow, unless the bands are inverted, so it needn't be nearer the real one than the gap without."], "caution": "Some of these results are doubtful; see the notes after them.", "values": {"r²SCAN_gap_without_the_coupling_eV": 0.66, "r²SCAN_gap_with_the_coupling_eV": 0.17, "valence_top_at": "zone-boundary point k = (0, 0, 1.5)", "conduction_bottom_at": "zone-boundary point k = (0, 0, 1.5)", "valence_spin_splitting_meV": 0, "valence_spin_splitting_coefficient_α_eV_Å": 0, "conduction_spin_splitting_meV": 0, "conduction_spin_splitting_coefficient_α_eV_Å": 0}, "structure": {"cell": {"a": 4.679, "c": 27.204}, "sites": [["Tl", "6c", 0, 0, 0.2038], ["Pb", "3a", 0, 0, 0], ["Te", "6c", 0, 0, 0.4]], "relaxed_in": "r²SCAN+rVV10", "starting_structure": "a calculated one from the Alexandria database"}, "ground_state": {"method": "r²SCAN+rVV10", "program": "dft", "energy_above_hull_meV_per_atom": 24, "magnetic_order": "none"}, "notes_on_the_results": {"notes": ["In so narrow a gap the coupling may have inverted the bands, which this calculation doesn't check.", "Without the coupling, neither edge is a threefold level that lies clear of the other bands, so no split-off energy is given.", "The remaining notes are on the crystal's structure and ground state.", "The crystal's relaxation began in space group C2/m with 5 atoms in the primitive cell, and ended within 0.03 Å of the higher symmetry of space group R-3m."]}, "run_times": {"this_property": ["r²SCAN single point, 2 runs (5 atoms): 14 s (64 k-points) and 20 s (240 k-points) on 4 vCPUs (Intel Xeon).", "r²SCAN single point with band energies, 3 runs (5 atoms, 147 k-points): from 15 s (bands at 81 k-points) to 19 s (bands at 220 k-points) on 4 vCPUs (Intel Xeon), summing to 50 s.", "r²SCAN+SOC single point with band energies (5 atoms, 100 k-points, with a search for the band edges over many further k-points): 9 s on 16 vCPUs (AMD EPYC).", "Together these used 8.0 vCPU-minutes."]}}